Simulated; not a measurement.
{"formula": "Na4LiBi5", "space_group": "P4/mmm", "property": "relaxed structure and formation energy", "method": {"name": "r²SCAN+rVV10", "program": "dft"}, "notes": ["A learned potential took the relaxation's first steps, and DFT finished it. No distortion of lower symmetry was looked for, except any that an order of spins or orbitals brings, so the crystal may be unstable against one.", "The values with spin–orbit coupling rest on a further run, with no atom moved. All the others leave it out.", "The hull is built from a list of measured and predicted phases of these elements, in the same method. Most of those were relaxed by a learned potential and then loosely by DFT, which in a few left the potential's cell as it was.", "Without spin–orbit coupling, which lowers free atoms of Tl, Pb, Bi and Po, the cohesive energy is too high.", "The states at the Fermi level are averaged over about 0.1 eV.", "A label such as Na1 counts that element's sites, in the structure's order.", "The formation energy is relative to bcc Na, bcc Li and rhombohedral Bi.", "Our list of phases has no other structure of this formula, so none was compared."], "structure": {"cell": {"a": 3.373, "c": 23.613}, "sites": [["Na", "2g", 0, 0, 0.1922], ["Na", "2g", 0, 0, 0.3975], ["Li", "1a", 0, 0, 0], ["Bi", "1d", 0.5, 0.5, 0.5], ["Bi", "2h", 0.5, 0.5, 0.0883], ["Bi", "2h", 0.5, 0.5, 0.2949]], "relaxed_in": "r²SCAN+rVV10", "before_relaxation": {"source": "a calculated one from the Alexandria database", "space_group": "P4/mmm", "cell": {"a": 3.446, "c": 23.566}, "sites": [["Na", "2g", 0, 0, 0.1904], ["Na", "2g", 0, 0, 0.3965], ["Li", "1a", 0, 0, 0], ["Bi", "1d", 0.5, 0.5, 0.5], ["Bi", "2h", 0.5, 0.5, 0.0843], ["Bi", "2h", 0.5, 0.5, 0.2931]]}}, "values": {"formation_energy_eV_per_atom": -0.39, "energy_above_hull_meV_per_atom": 3, "cohesive_energy_eV_per_atom": 2.28, "band_gap_eV": 0.0, "states_at_fermi_level_per_eV_per_atom": 0.32, "unenhanced_sommerfeld_coefficient_mJ_per_K2_per_mol_of_atoms": 0.76, "density_g_per_cm3": 7.07, "volume_Å3_per_atom": 26.87, "magnetic_order": "none", "formation_energy_with_spin_orbit_eV_per_atom": -0.397, "band_gap_with_spin_orbit_eV": 0.0, "states_at_fermi_level_with_spin_orbit_per_eV_per_atom": 0.28, "dimensions_of_bonding": 3, "is_polar": false, "nearest_neighbours_Å": {"Li–Bi": 3.17, "Bi–Bi": 3.37, "Na–Na": 3.37}, "neighbours": {"Na1": "4 Na at 3.37 Å and 8 Bi (4 at 3.40 and 4 at 3.42 Å) [cuboctahedron]", "Na2": "4 Na at 3.37 Å and 8 Bi at 3.40 Å [cuboctahedron]", "Li": "8 Bi at 3.17 Å and 4 Li at 3.37 Å", "Bi1": "4 Bi at 3.37 Å and 8 Na at 3.40 Å", "Bi2": "4 Li at 3.17 Å, 4 Bi at 3.37 Å and 4 Na at 3.42 Å [cuboctahedron]", "Bi3": "4 Bi at 3.37 Å and 8 Na at 3.40 Å"}, "lowest_mixture_of_other_formulas": [{"formula": "NaBi", "space_group": "P4/mmm", "share_of_atoms": 0.8, "formation_energy_eV_per_atom": -0.387, "structure_is_from": "the Materials Project"}, {"formula": "Li2Bi", "space_group": "P-62m", "share_of_atoms": 0.15, "formation_energy_eV_per_atom": -0.556, "structure_is_by_analogy": true}, {"formula": "Bi", "share_of_atoms": 0.05}], "energy_above_that_mixture_meV_per_atom": 3}, "notes_on_the_results": {"notes": ["The relaxed crystal is itself among the listed phases, one from Alexandria.", "No moments survive from a start with parallel spins."], "on_the_method": {"known_error": "On compounds with a large volume per atom in our tests, it missed measured formation enthalpies by 0.06 eV per atom and volumes by 1.7% on average. Its competing phases and elements may have used any of our builds. Put on one zero, their energies agreed within 0.13 meV per atom in nine of ten, but about one magnetic run in fifty ended in another state."}}, "run_times": {"relaxation_and_ground_state": ["The learned potential PET-MAD, first guess at the structure, which DFT may not use (10 atoms): 14 s on 4 vCPUs (AMD EPYC).", "r²SCAN+rVV10 single point, 3 runs (10 atoms): from 7 s (49 k-points, spin-polarised) to 8 s (128 k-points, light settings) on 4 vCPUs (AMD EPYC), summing to 22 s.", "r²SCAN+rVV10 single point (10 atoms, 484 k-points): 4 s on 16 vCPUs (AMD EPYC).", "r²SCAN+rVV10 relaxation (10 atoms, 128 k-points, 5 steps): 6 s on 16 vCPUs (AMD EPYC).", "r²SCAN+rVV10 single point with band energies (10 atoms, 162 k-points, bands at 100 k-points): 5 s on 16 vCPUs (AMD EPYC).", "r²SCAN+rVV10 single point with density of states (10 atoms, 98 k-points, 784-point k-mesh for the density of states): 5 s on 16 vCPUs (AMD EPYC).", "r²SCAN+rVV10+SOC single point with density of states (10 atoms, 98 k-points, 784-point k-mesh for the density of states): 26 s on 16 vCPUs (Intel Xeon).", "Together these used 15 vCPU-minutes."]}}